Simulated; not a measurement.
{"formula": "La2PtTe", "space_group": "R-3m", "property": "relaxed structure and formation energy", "method": {"name": "r²SCAN+rVV10", "program": "our DFT code"}, "notes": ["A learned potential took the relaxation's first steps, and DFT finished it. No distortion of lower symmetry was looked for, except any that an order of spins or orbitals brings, so the crystal may be unstable against one.", "The values with spin–orbit coupling rest on a further run, with no atom moved. All the others leave it out. In our tests on six compounds, our DFT code and VASP differed by 0.01 eV per atom on average in the coupling's effect on the formation energy.", "The hull is built from a list of measured and predicted phases of these elements, in the same method. Most of those were relaxed by a learned potential and then loosely by DFT, which in a few left the potential's cell as it was.", "In our tests the cohesive energies of 22 transition metals missed by 0.4 eV per atom on average, and a compound carries its elements' errors in proportion.", "The states at the Fermi level are averaged over about 0.1 eV.", "The formation energy is relative to double hcp La, fcc Pt and trigonal Te.", "Our list of phases has no other structure of this formula, so none was compared."], "structure": {"cell": {"a": 4.289, "c": 23.168}, "sites": [["La", "6c", 0, 0, 0.2619], ["Pt", "3a", 0, 0, 0], ["Te", "3b", 0, 0, 0.5]], "relaxed_in": "r²SCAN+rVV10", "before_relaxation": {"source": "a calculated one from the Alexandria database", "space_group": "R-3m", "cell": {"a": 4.307, "c": 23.274}, "sites": [["La", "6c", 0, 0, 0.2617], ["Pt", "3a", 0, 0, 0], ["Te", "3b", 0, 0, 0.5]]}}, "values": {"formation_energy_eV_per_atom": -1.507, "energy_above_hull_meV_per_atom": 34, "cohesive_energy_eV_per_atom": 5.78, "band_gap_eV": 0.0, "states_at_fermi_level_per_eV_per_atom": 0.41, "unenhanced_sommerfeld_coefficient_mJ_per_K2_per_mol_of_atoms": 0.96, "density_g_per_cm3": 8.11, "volume_Å3_per_atom": 30.76, "magnetic_order": "none", "formation_energy_with_spin_orbit_eV_per_atom": -1.491, "band_gap_with_spin_orbit_eV": 0.0, "states_at_fermi_level_with_spin_orbit_per_eV_per_atom": 0.26, "dimensions_of_bonding": 3, "is_polar": false, "nearest_neighbours_Å": {"La–Pt": 2.98, "La–Te": 3.32}, "neighbours": {"La": "3 Pt at 2.98 Å and 3 Te at 3.32 Å", "Pt": "6 La at 2.98 Å [octahedron]", "Te": "6 La at 3.32 Å [TeLa₆ octahedron, angles 81 to 99°]"}, "lowest_mixture_of_other_formulas": [{"formula": "La6PtTe5", "space_group": "C2/m", "share_of_atoms": 0.6, "formation_energy_eV_per_atom": -1.743, "structure_is_from": "Alexandria"}, {"formula": "LaPt", "space_group": "Cmcm", "share_of_atoms": 0.4, "formation_energy_eV_per_atom": -1.237, "structure_is_from": "the Materials Project"}], "energy_above_that_mixture_meV_per_atom": 34}, "notes_on_the_results": {"notes": ["Through its 3 Te, La shares edges with 3 La, and corners with 9 La (La–Te–La 81 to 180°). That count leaves out Pt.", "The relaxed crystal is itself among the listed phases, one from Alexandria.", "No lower state came from starting with parallel or opposed spins."], "on_the_method": {"known_error": "On compounds with a large volume per atom in our tests, it missed measured formation enthalpies by 0.06 eV per atom and volumes by 1.7% on average. Its competing phases and elements may have used any of our builds. Put on one zero, their energies agreed within 0.13 meV per atom in nine of ten, but about one magnetic run in fifty ended in another state."}}, "run_times": {"relaxation_and_ground_state": ["The learned potential PET-MAD, first guess at the structure, which DFT may not use (4 atoms): 13 s on 4 vCPUs (AMD EPYC).", "Our DFT code, r²SCAN+rVV10 single point, 8 runs: from 6 s (4 atoms, 256 k-points, light settings) to 13 s (8 atoms, 128 k-points, spin-polarised, light settings) on 4 vCPUs (AMD EPYC), summing to 75 s.", "Our DFT code, r²SCAN+rVV10 single point, 2 runs (8 atoms, 128 k-points, spin-polarised, light settings): 11 s each on 16 vCPUs (AMD EPYC).", "Our DFT code, r²SCAN+rVV10 relaxation (4 atoms, 392 k-points, 5 steps): 15 s on 4 vCPUs (AMD EPYC).", "Our DFT code, r²SCAN+rVV10 relaxation (4 atoms, 2,048 k-points, 5 steps): 18 s on 16 vCPUs (AMD EPYC).", "Our DFT code, r²SCAN+rVV10 single point with band energies (4 atoms, 400 k-points, bands at 229 k-points): 14 s on 4 vCPUs (AMD EPYC).", "Our DFT code, r²SCAN+rVV10 single point with density of states (4 atoms, 1,323 k-points): 10 s on 16 vCPUs (AMD EPYC).", "Our DFT code, r²SCAN+rVV10+SOC single point with density of states (4 atoms, 1,323 k-points): 18 s on 16 vCPUs (AMD EPYC).", "Together these used 26 vCPU-minutes."]}}